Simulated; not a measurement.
{"material": "amorphous Si₀.₇Zr₀.₃O₂ on Ge", "family": "amorphous insulators on silicon, germanium and other cubic channels", "design": {"channel": "Ge", "host": "Si", "guest": "Zr", "share": 0.3, "nitrogen": 0}, "what": "one periodic stack of amorphous Si₀.₇Zr₀.₃O₂ and Ge(001), with two interfaces", "formula": "Zr13Ge88O104Si31", "method": "A stack is periodic, with two abrupt interfaces on Ge(001), and has no native oxide, interlayer, hydrogen or fixed charge. The insulator has just enough extra anions to take the electrons of the faces' cut bonds. The insulator was melted and quenched between the faces by the learned potential PET-MAD, with every mass set to 25 u, under restraints that keep the channel whole, its back bonds free of anions, the anions apart and the film unpolarised. Then r²SCAN relaxed it for up to about eight steps at one k-point, with the channel's inner planes held, and lined up the two sides by the potentials at their atoms. The insulator's edges are medians over 6 cells of the glass alone, which PET-MAD quenched and r²SCAN relaxed. They are from PBE0 with 1/ε∞ of exact exchange, in one snapshot of PET-MAD's zero-point and 300 K vibrations. The channel's edges are HSE06's at r²SCAN's lattice, with the valence edge raised as spin–orbit coupling raises r²SCAN's. The code is our DFT code, but for the channel's lattice and spin–orbit shift and the glass's ε∞, which are VASP's.", "check_against_measurements": {"summary": "This method failed its check, against internal photoemission from one group on 12 channels and photoemission from seven groups on silicon. Between channels, a change in the insulator's conduction edge over the channel's valence edge was 0.68 eV off (root mean square), where 0.5 was allowed and predicting no change gives 0.70. A change of insulator was 0.69 eV off for electrons, against 0.64, and 0.87 for holes, against 0.92. Without silica, both were about twice as far off as predicting no change. Against internal photoemission, the conduction edges of insulators other than silica lay 0.5 eV too low on silicon, on average, and 0.5 eV too high on germanium. Barriers for holes were 0.7 eV too high on average, and Al₂O₃'s and HfO₂'s on silicon 0.9 to 2.3 eV too high. Nine of the alloy channels weren't compared, SiGe among them. The channel's gap, which the barrier for electrons subtracts, is unchecked, as are the density, the permittivity and the bonds.", "properties": {}}, "caveats": ["The potential feels no long-range field, and it sets where the ions near the interface end up, and so the interface's dipole. Melting eight pairs again in r²SCAN moved their mean barriers by up to 0.7 eV, and the standard errors leave that out.", "A stack has a gap if r²SCAN gives it over 0.3 eV at its one k-point. The others are averaged in, and the mean is unsound if they are the majority.", "By our own rule, a cell is partly crystallised if its cations' strongest Bragg peak is over half a perfect crystal's. Glassy ones have 0.15 to 0.4 of it, and some lie between.", "The hybrid's gaps of these glasses can miss those of real films by about 2 eV either way. Silica's is 9.9 eV against a measured 8.9 (Afanas'ev and Stesmans, 2000)."], "this_stack": {"electron_barrier_ev": 3.671, "hole_barrier_ev": 3.9, "r2scan_gap_at_one_k_point_ev": 0.513}, "mean_of_all_stacks": {"electron_barrier_ev": 3.695, "hole_barrier_ev": 3.878, "percent_with_a_gap": 90.0}, "partly_crystallised": false, "strongest_bragg_peak_of_the_cations": 0.194, "mean_atom_of_the_channel_faces": {"bonds_to_insulator_anions": 1.938, "bonds_to_insulator_cations": 0.0, "bonds_along_the_face": 0.0, "share_with_under_four_bonds": 0.062}, "largest_force_left_ev_angstrom": 0.064, "quench_ps": 13.8, "structure_from_learned_potential": {"lattice_angstrom": [[11.361, 0.0, 0.0], [0.0, 11.361, 0.0], [0.0, 0.0, 32.693]], "sites_fractional": [["Ge", 0.9597, 0.9625, 0.4355], ["Ge", 0.2448, 0.2792, 0.4483], ["Ge", 0.0084, 0.5102, 0.4227], ["Ge", 0.2168, 0.7044, 0.4341], ["Ge", 0.5134, 0.0029, 0.4309], ["Ge", 0.8026, 0.3108, 0.4316], ["Ge", 0.5529, 0.5423, 0.4377], ["Ge", 0.7519, 0.7569, 0.4253], ["Ge", 0.1419, 0.3784, 0.3894], ["Ge", 0.3671, 0.1369, 0.4], ["Ge", 0.1208, 0.8691, 0.3948], ["Ge", 0.383, 0.6215, 0.3941], ["Ge", 0.6382, 0.3909, 0.3909], ["Ge", 0.879, 0.1311, 0.3942], ["Ge", 0.6251, 0.8808, 0.3849], ["Ge", 0.8783, 0.6336, 0.3842], ["Ge", 0.0077, 0.2497, 0.3491], ["Ge", 0.2497, 0.0037, 0.3524], ["Ge", 0.0063, 0.757, 0.3455], ["Ge", 0.261, 0.5039, 0.347], ["Ge", 0.5001, 0.2542, 0.3521], ["Ge", 0.7552, 0.0096, 0.3472], ["Ge", 0.4972, 0.7496, 0.3475], ["Ge", 0.7539, 0.5058, 0.3445], ["Ge", 0.125, 0.125, 0.3041], ["Ge", 0.375, 0.375, 0.3041], ["Ge", 0.125, 0.625, 0.3041], ["Ge", 0.375, 0.875, 0.3041], ["Ge", 0.625, 0.125, 0.3041], ["Ge", 0.875, 0.375, 0.3041], ["Ge", 0.625, 0.625, 0.3041], ["Ge", 0.875, 0.875, 0.3041], ["Ge", 0.0, 0.0, 0.2606], ["Ge", 0.25, 0.25, 0.2606], ["Ge", 0.0, 0.5, 0.2606], ["Ge", 0.25, 0.75, 0.2606], ["Ge", 0.5, 0.0, 0.2606], ["Ge", 0.75, 0.25, 0.2606], ["Ge", 0.5, 0.5, 0.2606], ["Ge", 0.75, 0.75, 0.2606], ["Ge", 0.125, 0.375, 0.2172], ["Ge", 0.375, 0.125, 0.2172], ["Ge", 0.125, 0.875, 0.2172], ["Ge", 0.375, 0.625, 0.2172], ["Ge", 0.625, 0.375, 0.2172], ["Ge", 0.875, 0.125, 0.2172], ["Ge", 0.625, 0.875, 0.2172], ["Ge", 0.875, 0.625, 0.2172], ["Ge", 0.0, 0.25, 0.1737], ["Ge", 0.25, 0.0, 0.1737], ["Ge", 0.0, 0.75, 0.1737], ["Ge", 0.25, 0.5, 0.1737], ["Ge", 0.5, 0.25, 0.1737], ["Ge", 0.75, 0.0, 0.1737], ["Ge", 0.5, 0.75, 0.1737], ["Ge", 0.75, 0.5, 0.1737], ["Ge", 0.125, 0.125, 0.1303], ["Ge", 0.375, 0.375, 0.1303], ["Ge", 0.125, 0.625, 0.1303], ["Ge", 0.375, 0.875, 0.1303], ["Ge", 0.625, 0.125, 0.1303], ["Ge", 0.875, 0.375, 0.1303], ["Ge", 0.625, 0.625, 0.1303], ["Ge", 0.875, 0.875, 0.1303], ["Ge", 0.0007, 0.995, 0.0879], ["Ge", 0.2541, 0.2465, 0.0853], ["Ge", 0.005, 0.4902, 0.0863], ["Ge", 0.2537, 0.7508, 0.0867], ["Ge", 0.5011, 0.9975, 0.0861], ["Ge", 0.7493, 0.2561, 0.086], ["Ge", 0.506, 0.4967, 0.0843], ["Ge", 0.7595, 0.7458, 0.0874], ["Ge", 0.1244, 0.3628, 0.0404], ["Ge", 0.3864, 0.1291, 0.0412], ["Ge", 0.1213, 0.8677, 0.0444], ["Ge", 0.3874, 0.635, 0.0433], ["Ge", 0.6249, 0.3679, 0.037], ["Ge", 0.8816, 0.1288, 0.0481], ["Ge", 0.6401, 0.8779, 0.0465], ["Ge", 0.8855, 0.6189, 0.0447], ["Ge", 0.0131, 0.2101, 0.9954], ["Ge", 0.2315, 0.0145, 0.0061], ["Ge", 0.0367, 0.7076, 0.9998], ["Ge", 0.2518, 0.5078, 0.0062], ["Ge", 0.5262, 0.2201, 0.9857], ["Ge", 0.7516, 0.0191, 0.0041], ["Ge", 0.5419, 0.7425, 0.0003], ["Ge", 0.7422, 0.5241, 0.9992], ["O", 0.9084, 0.4152, 0.4496], ["Si", 0.6414, 0.1812, 0.4899], ["Si", 0.8872, 0.8613, 0.7318], ["O", 0.8592, 0.7207, 0.7221], ["Si", 0.3598, 0.8521, 0.4979], ["O", 0.8771, 0.5158, 0.5922], ["O", 0.755, 0.3694, 0.8948], ["O", 0.3593, 0.9483, 0.6848], ["Zr", 0.7058, 0.1987, 0.7315], ["O", 0.4179, 0.816, 0.5409], ["O", 0.5978, 0.8739, 0.7026], ["O", 0.2613, 0.8973, 0.7538], ["O", 0.4789, 0.5347, 0.761], ["O", 0.403, 0.2808, 0.7171], ["Si", 0.0791, 0.511, 0.8032], ["O", 0.4873, 0.8777, 0.6145], ["O", 0.5635, 0.9764, 0.8964], ["O", 0.4768, 0.3825, 0.5569], ["Zr", 0.9398, 0.4438, 0.7169], ["O", 0.5143, 0.4778, 0.4851], ["O", 0.8515, 0.856, 0.4522], ["O", 0.8321, 0.339, 0.6401], ["Si", 0.0529, 0.1446, 0.5032], ["O", 0.9641, 0.747, 0.9562], ["O", 0.7599, 0.7484, 0.6503], ["O", 0.4685, 0.3664, 0.6397], ["O", 0.8495, 0.9716, 0.9678], ["O", 0.2302, 0.4069, 0.9098], ["Si", 0.7068, 0.8475, 0.7977], ["O", 0.2194, 0.2131, 0.6568], ["Si", 0.2002, 0.9953, 0.5484], ["O", 0.036, 0.3145, 0.6953], ["O", 0.0862, 0.2387, 0.8836], ["O", 0.1487, 0.6066, 0.9825], ["O", 0.8711, 0.9251, 0.688], ["O", 0.3518, 0.4256, 0.9742], ["O", 0.9281, 0.2365, 0.9524], ["Si", 0.8111, 0.8829, 0.6455], ["Zr", 0.0174, 0.6177, 0.5845], ["Si", 0.0879, 0.1955, 0.6753], ["O", 0.7972, 0.4918, 0.7489], ["O", 0.6268, 0.2972, 0.7828], ["Si", 0.8496, 0.1955, 0.6391], ["O", 0.6491, 0.4713, 0.6074], ["Zr", 0.3106, 0.1227, 0.6994], ["Si", 0.9592, 0.2665, 0.7898], ["O", 0.8134, 0.154, 0.5938], ["Zr", 0.1318, 0.0095, 0.7696], ["O", 0.9159, 0.8814, 0.6128], ["O", 0.1529, 0.1265, 0.5385], ["O", 0.865, 0.9696, 0.5429], ["O", 0.4684, 0.3668, 0.9024], ["O", 0.7835, 0.9107, 0.762], ["Si", 0.3759, 0.8534, 0.5868], ["O", 0.1318, 0.4433, 0.8428], ["Si", 0.2892, 0.606, 0.6081], ["Zr", 0.5478, 0.9763, 0.658], ["O", 0.2583, 0.9504, 0.5054], ["O", 0.9549, 0.7447, 0.5497], ["O", 0.4132, 0.3471, 0.8158], ["O", 0.6554, 0.6558, 0.4526], ["O", 0.4602, 0.9044, 0.4682], ["O", 0.7385, 0.8298, 0.911], ["Si", 0.6167, 0.0521, 0.8591], ["Si", 0.8887, 0.6822, 0.843], ["O", 0.5321, 0.7457, 0.8838], ["O", 0.6744, 0.9556, 0.8281], ["Zr", 0.1225, 0.0591, 0.8784], ["Si", 0.5071, 0.4452, 0.6008], ["O", 0.2454, 0.5699, 0.654], ["O", 0.2914, 0.9118, 0.9708], ["O", 0.7033, 0.1594, 0.8748], ["O", 0.1989, 0.7624, 0.6935], ["Zr", 0.4532, 0.1983, 0.7812], ["O", 0.8967, 0.2757, 0.8335], ["O", 0.9801, 0.4243, 0.9029], ["O", 0.3687, 0.6336, 0.8426], ["O", 0.4848, 0.1488, 0.6634], ["O", 0.834, 0.5849, 0.8746], ["O", 0.8649, 0.256, 0.7522], ["O", 0.9284, 0.1837, 0.5237], ["O", 0.8242, 0.5088, 0.9539], ["Zr", 0.8796, 0.2162, 0.8918], ["Zr", 0.3562, 0.5111, 0.8011], ["O", 0.1067, 0.238, 0.4705], ["O", 0.3031, 0.1243, 0.7625], ["O", 0.937, 0.0487, 0.889], ["O", 0.7044, 0.9656, 0.632], ["Si", 0.3638, 0.4425, 0.9244], ["O", 0.5132, 0.2386, 0.4972], ["O", 0.6294, 0.0888, 0.4522], ["O", 0.6229, 0.4776, 0.8332], ["Zr", 0.6391, 0.4722, 0.7728], ["O", 0.9833, 0.6109, 0.8135], ["O", 0.3007, 0.977, 0.5829], ["O", 0.1061, 0.6032, 0.4524], ["O", 0.0572, 0.1688, 0.7877], ["O", 0.1478, 0.9803, 0.8283], ["Si", 0.9536, 0.8796, 0.5656], ["O", 0.5326, 0.832, 0.9568], ["O", 0.0578, 0.5664, 0.7062], ["O", 0.7326, 0.2851, 0.4784], ["O", 0.6964, 0.1167, 0.529], ["O", 0.4166, 0.7458, 0.7216], ["Si", 0.3072, 0.8362, 0.7134], ["O", 0.2945, 0.7492, 0.6048], ["Si", 0.4008, 0.6898, 0.8863], ["O", 0.0089, 0.8921, 0.7526], ["O", 0.5659, 0.1036, 0.7449], ["O", 0.0123, 0.4043, 0.7768], ["Si", 0.599, 0.8434, 0.9122], ["O", 0.6351, 0.6277, 0.9831], ["Zr", 0.5903, 0.3275, 0.8594], ["O", 0.0286, 0.02, 0.4795], ["O", 0.1259, 0.0917, 0.7083], ["O", 0.1849, 0.564, 0.5767], ["Si", 0.5554, 0.7636, 0.7297], ["O", 0.5191, 0.1394, 0.837], ["O", 0.8054, 0.5369, 0.6699], ["Si", 0.8445, 0.4784, 0.9063], ["O", 0.6457, 0.1162, 0.9827], ["O", 0.2959, 0.7368, 0.479], ["Si", 0.784, 0.4658, 0.6248], ["O", 0.9498, 0.7871, 0.8665], ["O", 0.3191, 0.3516, 0.4898], ["Si", 0.254, 0.9051, 0.9226], ["Si", 0.4976, 0.2881, 0.6794], ["O", 0.7703, 0.1499, 0.6768], ["O", 0.9863, 0.1557, 0.6433], ["O", 0.3089, 0.789, 0.9019], ["Si", 0.454, 0.3657, 0.508], ["O", 0.4232, 0.5602, 0.6007], ["O", 0.1309, 0.113, 0.9801], ["O", 0.1091, 0.9117, 0.9178], ["O", 0.2854, 0.0284, 0.9003], ["Si", 0.1088, 0.3793, 0.8862], ["O", 0.6367, 0.6509, 0.7131], ["O", 0.7796, 0.7357, 0.8158], ["Si", 0.1388, 0.6445, 0.6757], ["O", 0.6214, 0.3284, 0.7], ["O", 0.3923, 0.5813, 0.9189], ["O", 0.5892, 0.7879, 0.7773], ["O", 0.0471, 0.6777, 0.6384], ["Zr", 0.9123, 0.8754, 0.9186], ["Si", 0.8276, 0.1063, 0.548], ["O", 0.0889, 0.92, 0.5627], ["O", 0.1957, 0.5472, 0.7787], ["Si", 0.7645, 0.665, 0.6902]]}, "structure_after_r2scan": {"lattice_angstrom": [[11.361, 0.0, 0.0], [0.0, 11.361, 0.0], [0.0, 0.0, 32.693]], "sites_fractional": [["Ge", 0.9537, 0.9574, 0.434], ["Ge", 0.236, 0.2723, 0.4476], ["Ge", 0.0031, 0.5072, 0.4228], ["Ge", 0.2109, 0.7035, 0.4354], ["Ge", 0.5049, 0.9981, 0.4292], ["Ge", 0.7982, 0.3074, 0.4318], ["Ge", 0.5476, 0.5384, 0.4377], ["Ge", 0.7453, 0.7535, 0.425], ["Ge", 0.137, 0.3762, 0.3895], ["Ge", 0.3607, 0.1329, 0.3998], ["Ge", 0.1158, 0.8651, 0.3947], ["Ge", 0.3779, 0.6211, 0.3955], ["Ge", 0.6358, 0.389, 0.3912], ["Ge", 0.8752, 0.1285, 0.3948], ["Ge", 0.6205, 0.8785, 0.3842], ["Ge", 0.8734, 0.6308, 0.3846], ["Ge", 0.0044, 0.2463, 0.3488], ["Ge", 0.246, 0.0004, 0.3516], ["Ge", 0.0028, 0.7531, 0.345], ["Ge", 0.259, 0.5021, 0.3471], ["Ge", 0.4976, 0.2519, 0.3519], ["Ge", 0.7531, 0.0079, 0.3469], ["Ge", 0.4935, 0.7459, 0.3469], ["Ge", 0.7509, 0.503, 0.3441], ["Ge", 0.125, 0.125, 0.3041], ["Ge", 0.375, 0.375, 0.3041], ["Ge", 0.125, 0.625, 0.3041], ["Ge", 0.375, 0.875, 0.3041], ["Ge", 0.625, 0.125, 0.3041], ["Ge", 0.875, 0.375, 0.3041], ["Ge", 0.625, 0.625, 0.3041], ["Ge", 0.875, 0.875, 0.3041], ["Ge", 0.0, 0.0, 0.2606], ["Ge", 0.25, 0.25, 0.2606], ["Ge", 0.0, 0.5, 0.2606], ["Ge", 0.25, 0.75, 0.2606], ["Ge", 0.5, 0.0, 0.2606], ["Ge", 0.75, 0.25, 0.2606], ["Ge", 0.5, 0.5, 0.2606], ["Ge", 0.75, 0.75, 0.2606], ["Ge", 0.125, 0.375, 0.2172], ["Ge", 0.375, 0.125, 0.2172], ["Ge", 0.125, 0.875, 0.2172], ["Ge", 0.375, 0.625, 0.2172], ["Ge", 0.625, 0.375, 0.2172], ["Ge", 0.875, 0.125, 0.2172], ["Ge", 0.625, 0.875, 0.2172], ["Ge", 0.875, 0.625, 0.2172], ["Ge", 0.0, 0.25, 0.1737], ["Ge", 0.25, 0.0, 0.1737], ["Ge", 0.0, 0.75, 0.1737], ["Ge", 0.25, 0.5, 0.1737], ["Ge", 0.5, 0.25, 0.1737], ["Ge", 0.75, 0.0, 0.1737], ["Ge", 0.5, 0.75, 0.1737], ["Ge", 0.75, 0.5, 0.1737], ["Ge", 0.125, 0.125, 0.1303], ["Ge", 0.375, 0.375, 0.1303], ["Ge", 0.125, 0.625, 0.1303], ["Ge", 0.375, 0.875, 0.1303], ["Ge", 0.625, 0.125, 0.1303], ["Ge", 0.875, 0.375, 0.1303], ["Ge", 0.625, 0.625, 0.1303], ["Ge", 0.875, 0.875, 0.1303], ["Ge", 0.9994, 0.9956, 0.0877], ["Ge", 0.2468, 0.2512, 0.0851], ["Ge", 0.0014, 0.4916, 0.0864], ["Ge", 0.2515, 0.7525, 0.0868], ["Ge", 0.5011, 0.9975, 0.0862], ["Ge", 0.7508, 0.252, 0.0872], ["Ge", 0.4991, 0.5019, 0.0855], ["Ge", 0.7552, 0.7497, 0.0876], ["Ge", 0.1146, 0.3646, 0.0387], ["Ge", 0.3638, 0.1158, 0.042], ["Ge", 0.1177, 0.8669, 0.0433], ["Ge", 0.3775, 0.6334, 0.0424], ["Ge", 0.6321, 0.3823, 0.0415], ["Ge", 0.8743, 0.1228, 0.0467], ["Ge", 0.6332, 0.8757, 0.0445], ["Ge", 0.8811, 0.6227, 0.0451], ["Ge", 0.9994, 0.2124, 0.9952], ["Ge", 0.2147, 0.0107, 0.0001], ["Ge", 0.0279, 0.7108, 0.9995], ["Ge", 0.2404, 0.5096, 0.0054], ["Ge", 0.5294, 0.217, 0.0104], ["Ge", 0.7415, 0.0178, 0.0021], ["Ge", 0.5291, 0.7396, 0.001], ["Ge", 0.7373, 0.5322, 0.9995], ["O", 0.9031, 0.4126, 0.4503], ["Si", 0.6332, 0.1746, 0.4879], ["Si", 0.8695, 0.848, 0.7289], ["O", 0.8402, 0.7069, 0.719], ["Si", 0.3535, 0.8553, 0.4979], ["O", 0.8712, 0.4891, 0.5929], ["O", 0.7283, 0.3588, 0.8958], ["O", 0.3295, 0.952, 0.6851], ["Zr", 0.6867, 0.1848, 0.7341], ["O", 0.4106, 0.8254, 0.5418], ["O", 0.5883, 0.8739, 0.6981], ["O", 0.2464, 0.8712, 0.7543], ["O", 0.4583, 0.5247, 0.7575], ["O", 0.3769, 0.2762, 0.7163], ["Si", 0.0553, 0.4885, 0.8045], ["O", 0.4729, 0.902, 0.6156], ["O", 0.5416, 0.9636, 0.8946], ["O", 0.4652, 0.3738, 0.5565], ["Zr", 0.9291, 0.4513, 0.7184], ["O", 0.5085, 0.4708, 0.4848], ["O", 0.8457, 0.8523, 0.4515], ["O", 0.7898, 0.321, 0.6412], ["Si", 0.0394, 0.1372, 0.5022], ["O", 0.9478, 0.7563, 0.958], ["O", 0.7579, 0.7374, 0.6439], ["O", 0.4588, 0.3671, 0.6405], ["O", 0.8216, 0.9824, 0.9598], ["O", 0.2023, 0.3952, 0.9132], ["Si", 0.6875, 0.8362, 0.7949], ["O", 0.1767, 0.2001, 0.6547], ["Si", 0.1864, 0.988, 0.5463], ["O", 0.0009, 0.3142, 0.6942], ["O", 0.0564, 0.2278, 0.8864], ["O", 0.1386, 0.6103, 0.9815], ["O", 0.849, 0.9141, 0.6858], ["O", 0.3402, 0.4266, 0.9731], ["O", 0.9051, 0.2312, 0.9536], ["Si", 0.8081, 0.8727, 0.6407], ["Zr", 0.0045, 0.6004, 0.5815], ["Si", 0.0505, 0.1881, 0.6777], ["O", 0.7766, 0.4652, 0.7478], ["O", 0.6083, 0.2778, 0.7848], ["Si", 0.8095, 0.1796, 0.6389], ["O", 0.6362, 0.4699, 0.6055], ["Zr", 0.2845, 0.1225, 0.6956], ["Si", 0.9404, 0.2411, 0.794], ["O", 0.7979, 0.1477, 0.5914], ["Zr", 0.1191, 0.9847, 0.7675], ["O", 0.9228, 0.8795, 0.6121], ["O", 0.1289, 0.1167, 0.5405], ["O", 0.8577, 0.9604, 0.5428], ["O", 0.4418, 0.3636, 0.9], ["O", 0.771, 0.8981, 0.7608], ["Si", 0.3663, 0.8608, 0.5878], ["O", 0.109, 0.4274, 0.8446], ["Si", 0.2808, 0.607, 0.6061], ["Zr", 0.56, 0.9915, 0.6562], ["O", 0.2588, 0.9613, 0.5041], ["O", 0.9309, 0.7302, 0.551], ["O", 0.3915, 0.3354, 0.8126], ["O", 0.65, 0.6519, 0.4525], ["O", 0.4543, 0.8956, 0.466], ["O", 0.7174, 0.8171, 0.9095], ["Si", 0.5926, 0.0396, 0.857], ["Si", 0.8637, 0.6659, 0.8414], ["O", 0.5078, 0.7337, 0.8839], ["O", 0.6506, 0.944, 0.8253], ["Zr", 0.0862, 0.0536, 0.8649], ["Si", 0.4947, 0.4404, 0.5997], ["O", 0.2335, 0.5678, 0.6515], ["O", 0.2748, 0.9279, 0.9601], ["O", 0.6763, 0.1489, 0.873], ["O", 0.1822, 0.7631, 0.6883], ["Zr", 0.4293, 0.1827, 0.7801], ["O", 0.8719, 0.2679, 0.8359], ["O", 0.955, 0.4178, 0.9035], ["O", 0.3481, 0.6264, 0.8389], ["O", 0.4637, 0.1501, 0.6632], ["O", 0.8046, 0.5709, 0.8726], ["O", 0.8502, 0.2027, 0.7577], ["O", 0.9123, 0.1752, 0.521], ["O", 0.8048, 0.5062, 0.9527], ["Zr", 0.8528, 0.2045, 0.8935], ["Zr", 0.3368, 0.5014, 0.7982], ["O", 0.0992, 0.2304, 0.4708], ["O", 0.2845, 0.105, 0.7595], ["O", 0.907, 0.0388, 0.8827], ["O", 0.7034, 0.9524, 0.6238], ["Si", 0.338, 0.4384, 0.9231], ["O", 0.5058, 0.232, 0.4964], ["O", 0.6218, 0.085, 0.4496], ["O", 0.5987, 0.4636, 0.8295], ["Zr", 0.6142, 0.4517, 0.7688], ["O", 0.9563, 0.5885, 0.8121], ["O", 0.2778, 0.9743, 0.5836], ["O", 0.0999, 0.6014, 0.4526], ["O", 0.0449, 0.1469, 0.8018], ["O", 0.111, 0.9357, 0.8235], ["Si", 0.9466, 0.8669, 0.5637], ["O", 0.516, 0.8249, 0.9567], ["O", 0.0496, 0.568, 0.7052], ["O", 0.7243, 0.2795, 0.4779], ["O", 0.685, 0.1037, 0.5264], ["O", 0.4038, 0.7436, 0.7142], ["Si", 0.2908, 0.832, 0.7102], ["O", 0.2954, 0.7493, 0.6059], ["Si", 0.3731, 0.6858, 0.883], ["O", 0.9954, 0.8745, 0.7468], ["O", 0.5472, 0.091, 0.7441], ["O", 0.9914, 0.3785, 0.7777], ["Si", 0.5777, 0.8317, 0.9112], ["O", 0.6181, 0.6208, 0.9846], ["Zr", 0.5666, 0.3171, 0.8577], ["O", 0.021, 0.0125, 0.4786], ["O", 0.0965, 0.0988, 0.7136], ["O", 0.1775, 0.568, 0.5741], ["Si", 0.5418, 0.7609, 0.7232], ["O", 0.4916, 0.1237, 0.8355], ["O", 0.7926, 0.5262, 0.6682], ["Si", 0.8188, 0.4683, 0.9056], ["O", 0.6279, 0.1234, 0.9862], ["O", 0.2821, 0.7408, 0.4816], ["Si", 0.7684, 0.4518, 0.6239], ["O", 0.9283, 0.7673, 0.8661], ["O", 0.3122, 0.3446, 0.4886], ["Si", 0.2277, 0.9123, 0.9129], ["Si", 0.4786, 0.2866, 0.6806], ["O", 0.7126, 0.1311, 0.6726], ["O", 0.9408, 0.1384, 0.6514], ["O", 0.2843, 0.7918, 0.8952], ["Si", 0.4464, 0.3588, 0.5071], ["O", 0.4122, 0.5557, 0.5987], ["O", 0.1175, 0.1178, 0.9794], ["O", 0.0827, 0.916, 0.9119], ["O", 0.2515, 0.03, 0.8862], ["Si", 0.0826, 0.367, 0.8884], ["O", 0.6192, 0.6477, 0.7053], ["O", 0.7578, 0.7241, 0.8141], ["Si", 0.1256, 0.6423, 0.6721], ["O", 0.5976, 0.3241, 0.7058], ["O", 0.3539, 0.5785, 0.9155], ["O", 0.5736, 0.7793, 0.7715], ["O", 0.0308, 0.6656, 0.635], ["Zr", 0.8917, 0.8692, 0.9151], ["Si", 0.815, 0.0957, 0.5461], ["O", 0.0828, 0.8941, 0.554], ["O", 0.1704, 0.5247, 0.779], ["Si", 0.7493, 0.6576, 0.6845]]}, "definitions": "The barrier for holes is the channel's valence edge less the insulator's, and that for electrons is the insulator's conduction edge less the channel's. By our own rule, the glass's valence edge passes over one filled level for every 20 anions, which in oxides usually puts it 0.2 to 0.7 eV under the highest, and with nitrogen can put it further. Its conduction edge passes over up to as many empty levels that are spread over fewer than ten atoms.", "run_times": ["r²SCAN and HSE06 on the channel's crystal in our DFT code (8 atoms): 44 s on 16 vCPUs (Intel Xeon).", "melt, quench and vibrations of the glass with PET-MAD, 6 runs (111 atoms): 1,100 to 2,789 s each on 4 vCPUs (AMD EPYC, Intel Xeon).", "r²SCAN relaxation of the glass in our DFT code, 6 runs (111 atoms): 137 to 367 s each on 16 vCPUs (AMD EPYC, Intel Xeon).", "levels of the glass in our DFT code, once with HSE06 and twice with dielectric-dependent PBE0, 6 runs (111 atoms): 236 to 490 s each on 16 vCPUs (AMD EPYC, Intel Xeon).", "melt and quench of the insulator on the channel with PET-MAD, 10 runs (236 atoms): 626 to 1,889 s each on 16 vCPUs (AMD EPYC, Intel Xeon).", "r²SCAN relaxation of the stack in our DFT code, 10 runs (236 atoms): 250 to 776 s each on 16 vCPUs (AMD EPYC, Intel Xeon)."]}